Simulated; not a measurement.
{"formula": "VRuSb", "space_group": "F-43m", "property": "surface energy and band edges", "of": {"face": "(3 1 1)", "terminations": ["Ru, with Sb at 0.45 Å beneath it as cut", "V, with Sb at 0.91 Å beneath it as cut"]}, "method": {"name": "r²SCAN on a slab, with HSE06 for the band edges that are marked so", "program": "dft", "known_error": "We haven't tested such a face's values against measurement."}, "notes": ["The surface stress is rough: in our test on one face of a metal, it went from 0.8 to 1.9 N/m with the mesh and the thickness.", "The cut breaks 16.7 V–Sb (3.00 Å), 10.0 Ru–Sb (2.60 Å) and 10.0 V–Ru (2.60 Å) bonds per nm², for the two new faces together.", "The slab's two sides differ, so its energy and stress are their means, and any pair of numbers is in the order of the terminations.", "The slab is bare and stoichiometric. A learned potential (PET-OMat) chose its cut and starting positions, from which r²SCAN relaxed it, with its middle held. A reconstruction may have been missed.", "The values leave out spin–orbit coupling."], "caution": "Some of these results are doubtful; see the notes after them.", "structure": {"cell": {"a": 6.007}, "sites": [["V", "4a", 0, 0, 0], ["Ru", "4c", 0.25, 0.25, 0.25], ["Sb", "4b", 0.5, 0.5, 0.5]], "relaxed_in": "r²SCAN", "starting_structure": "a calculated one from the Materials Project", "slab": {"atoms": 36, "thickness_A": 21.7, "surface_cell": {"a": 4.25, "b": 7.36, "gamma": 106.8}}}, "values": {"mean_surface_energy_J_per_m2": 1.67, "ionisation_energy_eV": null, "electron_affinity_eV": null, "mean_tensile_surface_stress_averaged_over_directions_N_per_m": 0.7, "outer_atoms_move_out_from_slab_middle_A": [{"Ru": -0.16}, {"V": -2.05}]}, "ground_state": {"method": "r²SCAN", "program": "dft", "energy_above_hull_meV_per_atom": 14, "magnetic_order": "none"}, "notes_on_the_results": {"notes": ["Once relaxed, the slab seems to have an electric field inside, which tilts its levels from one face to the other. So its levels are unreliable, and aren't given as values.", "Relaxing forms new V–V bonds of 2.29 Å.", "It moves V atoms by up to 2.5 Å, so the values are of a face that has rearranged, and may no longer end as it was cut.", "The slab has no gap, because its faces have states of their own or charge passes between them. Moments or a larger reconstruction could open a gap and lower the energy.", "The remaining notes are on the crystal's structure and ground state.", "In r²SCAN, a gap as narrow as this crystal's is often half the real one, or less."]}, "run_times": {"this_property": ["The learned potential PET-OMat, first guess at the structure, which DFT may not use (3 atoms): 11 s on 4 vCPUs (AMD EPYC).", "The learned potential PET-OMat, screening and relaxations of candidate slabs, 3 runs (at most 128 atoms): from 22 s (1 face) to 86 s (7 faces) on 16 vCPUs (Intel Xeon), summing to 2.4 min.", "r²SCAN single point, 8 runs (cell with vacuum): from 15 s (30 atoms, 35 k-points) to 2.4 min (36 atoms, 104 k-points) on 16 vCPUs (AMD EPYC), summing to 8.1 min.", "r²SCAN single point, 10 runs: from 12 s (3 atoms, 490 k-points) to 88 s (3 atoms, 3,744 k-points) on 4 vCPUs (AMD EPYC), summing to 5.2 min.", "r²SCAN relaxation in a fixed cell, 8 runs (cell with vacuum): from 9 s (15 atoms, 36 k-points, 5 steps) to 2.1 min (36 atoms, 45 k-points, 7 steps) on 16 vCPUs (AMD EPYC), summing to 5.9 min.", "HSE06 single point with band energies (3 atoms, 7×7×7 k-mesh, bands at 7 k-points): 15 s on 16 vCPUs (Intel Xeon).", "r²SCAN single point with band energies (3 atoms, 7×7×7 k-mesh, bands at 1 k-point): 4 s on 4 vCPUs (AMD EPYC).", "r²SCAN single point with band energies, 2 runs (cell with vacuum): 25 s (21 atoms, 169 k-points, bands at 16 k-points) and 46 s (30 atoms, 35 k-points, bands at 26 k-points) on 16 vCPUs (AMD EPYC).", "HSE06 single point, 3 runs (cell with vacuum): from 37 s (15 atoms, 25 k-points) to 2.4 min (27 atoms, 15 k-points) on 16 vCPUs (AMD EPYC), summing to 3.9 min.", "Together these used 6.1 vCPU-hours.", "These runs were for 3 cuts of its faces together."]}}